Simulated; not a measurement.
{"what": "Modifying a surface, as before an etch: added F, on bare NbN(100)", "coverage": "2 F atoms in the cell, which is 2.6 per nm², or 1/4 for each (1×1) cell of the unreconstructed face", "series": "The coverage changes, through 1, 2, 4, 6, 8, 12, 16 and 24 in the cell.", "method": "Plane-wave PAW DFT in our DFT code, with a smooth cutoff centred on 570 eV, a shifted 4×4 mesh, a dipole correction, and Gaussian smearing of 0.2 eV, extrapolated to zero. Slabs and gases were relaxed in r²SCAN+rVV10. RPBE and rev-vdW-DF2 are single points on the r²SCAN+rVV10 structures and lattice, and of those only rev-vdW-DF2 has dispersion. The cell keeps the untreated lattice, so a modified layer can be strained. Energies have no zero-point, thermal or spin–orbit terms, and none is a barrier. Each slab's energy had a search for lower electronic states, spin-polarised ones included. Each gas is the lowest of a few shapes, in each functional's own lowest spin, which needn't be the measured ground state.", "starting_surface": "Nb₃₂N₃₂, over 77.5 Å². The slab was cut from the bulk crystal, with 4 atomic layers. The lowest 2 are held at the bulk's places.", "search": "Basin hopping with short anneals, on the learned potentials PET-MAD-XS and PET-MAD-S (1.6), which have no spin, tried 6,969 structures, with the added atoms on the surface, in its bonds and beneath it. The lowest structures with other added elements were also tried here, first on a learned potential. The surface's own atoms could move, but none was added or lost. A structure didn't count if a molecule had come off, if two like added atoms had bonded, if one lay among the held atoms, or if it stood over 6 Å above the starting top. DFT calculated 4 of them and relaxed 2, with PET-MAD-S choosing the optimiser's steps. DFT ranked them without spin, apart from the few that had a search for lower states. The lowest in this cell needn't be the real surface's form, nor one that it can reach.", "known_errors": "This surface's values haven't been checked against measurements. On elemental metals, r²SCAN+rVV10 overbound 14 measured adatoms by a mean 12% of their bonds (0.41 eV), and RPBE erred by 5%. Against nine measured enthalpies of reactions among main-group gases, the bare electronic energies were off by a mean 2% (0.16 eV) in r²SCAN+rVV10, 8% in RPBE, 5% in rev-vdW-DF2 and 2% in HSE06. Against four of tungsten's fluorides, which also lack spin–orbit coupling, r²SCAN+rVV10 overbound by a mean 7% (0.9 eV). Removal energies haven't been checked against measurements, and aren't etch rates. They can jump by several eV between coverages, with how well the hole heals. Of about 1,600 whose remaining atoms another calculation also reached, a fifth were over 10% lower with the rest in its lowest known form. RPBE's removal energies can be far below the others'. In one test each on Si, TiN and HfO₂, relaxing the slabs in RPBE at its own volume raised them by 1, 5 and 19% (up to 0.65 eV), which closed under a fifth of that difference. A second search, twice as hard and from another seed, ended over 0.05 eV a cell above or below the first in 3 of 78 plain overlayers, and in 33 of 76 rebuilt layers. Those 33 differed by a median 3% of the mean reaction energy (0.04 eV), and four by over 10%. On the same structures and one k-point, VASP differed from our DFT code by a mean 0.7% in both 173 reaction energies (0.01 eV) and 100 removal energies (0.03 eV).", "lowest_structure_in_r²SCAN+rVV10": "The added atoms lie on the surface, and break none of its back bonds.", "reaction_energies_eV (negative is downhill)": [{"reaction": "1/2 F₂(g) → F(surface)", "mean_from_the_starting_surface": {"r²SCAN+rVV10": -4.5, "RPBE": -3.96, "rev-vdW-DF2": -4.22}, "methods_on_its_sign": "they agree", "mean_from_1_to_2_in_the_cell": {"r²SCAN+rVV10": -4.48, "RPBE": -3.93, "rev-vdW-DF2": -4.19}}, {"reaction": "F(g) → F(surface)", "mean_from_the_starting_surface": {"r²SCAN+rVV10": -5.37, "RPBE": -4.94, "rev-vdW-DF2": -5.39}, "methods_on_its_sign": "they agree"}, {"reaction": "HF(g) → F(surface) + 1/2 H₂(g)", "mean_from_the_starting_surface": {"r²SCAN+rVV10": -1.69, "RPBE": -1.26, "rev-vdW-DF2": -1.51}, "methods_on_its_sign": "they agree"}], "taking_off_an_atom": {"about": "The energy to take one atom of the surface into the gas, alone or with ligands from within 5 Å. PET-MAD-S ranked up to 12 unlike atoms that have enough within that reach, mostly with only their own and the nearest others, and DFT relaxed what the easiest of those left behind. That had no further search, so each value is an upper bound on its reaction's energy in this cell. A lone atom was taken from a modified site. Bonds and moves are net changes, since a like atom can drop into the hole. Only these products were tried.", "from_this_surface": [{"leaves_as": "NbF(g)", "its_unpaired_electrons_in_r²SCAN+rVV10": 4, "energy_eV": {"r²SCAN+rVV10": 7.98, "RPBE": 6.88, "rev-vdW-DF2": 8.42}, "methods_on_the_sign": "they agree", "bonds_cut": {"Nb–N": 5}, "its_ligands": "It had 1 of its 1 ligand already.", "atoms_tried": 3, "largest_move_of_the_rest_Å": 0.22}], "from_the_starting_surface": [{"leaves_as": "Nb(g)", "its_unpaired_electrons_in_r²SCAN+rVV10": 5, "energy_eV": {"r²SCAN+rVV10": 8.64, "RPBE": 7.92, "rev-vdW-DF2": 9.38}, "methods_on_the_sign": "they agree", "bonds_cut": {"Nb–N": 5}, "atoms_tried": 1, "largest_move_of_the_rest_Å": 0.2}]}, "the_modified_layer": {"about": "All in r²SCAN+rVV10, as means over each group. For the surface's own atoms, two numbers are the values before and after the modification. Bonds are judged by distance. A back bond joins two of the starting surface's atoms, other than H and terminal groups, and counts as broken once it's 25% longer or another atom has gone into it. ICOHP (more negative for a stronger covalent bond, and not a bond energy) and the bond order ICOBI come from our DFT code's own, still provisional projection, and compare only between bonds of the same elements. Bader's charges are left out where their basins are in doubt. Löwdin's depend on the projection, and show only trends.", "added_atoms": [{"atoms": "2 F, bonded to 1 Nb", "height_over_those_Å": 1.92, "Bader_charge_e": -0.7, "Löwdin_charge_e": -0.47, "F–Nb": {"length_Å": 1.921, "ICOHP_eV": -5.87, "ICOBI": 0.7}}], "lowest_and_highest_added_atom_over_the_starting_top_Å": [1.83, 1.83], "mean_distance_to_the_nearest_like_added_atom_Å": {"F": 6.22}, "the_surface's_atoms": [{"atoms": "2 Nb, bonded to 1 F of the added atoms", "rise_Å": 0.21, "Bader_charge_e": [1.81, 2.18], "change_of_Löwdin_charge_e": 0.25, "back_bonds_an_atom": {"before": 5.0, "kept": 5.0}, "kept_back_bonds": {"to": "N", "length_Å": [2.19, 2.228], "ICOHP_eV": [-3.76, -3.38], "ICOBI": [0.57, 0.492]}}], "broken_back_bonds_in_the_cell": 0}, "levels_eV": {"work_function_before_and_after": {"r²SCAN+rVV10": [3.18, 4.59], "RPBE": [3.0, 4.39], "rev-vdW-DF2": [3.56, 4.87]}, "its_change": {"r²SCAN+rVV10": 1.41, "RPBE": 1.39, "rev-vdW-DF2": 1.31}}, "other_structures": {"others_that_r²SCAN+rVV10_relaxed_to_within_0.01_to_0.2_eV_a_cell": 1}, "structure": {"about": "Relaxed in r²SCAN+rVV10, in Cartesian Å, and without its 32 deepest atoms.", "cell": [[8.805, 0.0, 0.0], [0.0, 8.805, 0.0], [0.0, 0.0, 26.0]], "added": ["F 8.79 8.77 10.59", "F 4.39 4.38 10.59"], "others": ["N 6.63 4.43 8.75", "N 2.23 0.03 8.75", "N 8.78 2.21 8.71", "N 4.38 6.61 8.71", "N 4.38 2.18 8.67", "N 8.78 6.58 8.67", "Nb 4.47 4.39 8.67", "Nb 0.07 8.80 8.67", "N 6.58 0.01 8.65", "N 2.18 4.41 8.65", "Nb 8.76 4.38 8.45", "Nb 4.36 8.78 8.45", "Nb 6.57 2.24 8.44", "Nb 2.16 6.65 8.44", "Nb 2.15 2.23 8.44", "Nb 6.56 6.64 8.44", "Nb 0.15 2.28 6.48", "Nb 4.55 6.69 6.48", "Nb 2.10 8.67 6.48", "Nb 6.50 4.26 6.48", "Nb 6.52 8.65 6.46", "Nb 2.12 4.25 6.46", "Nb 4.54 2.31 6.45", "Nb 0.14 6.72 6.45", "N 4.31 4.49 6.43", "N 8.71 0.09 6.43", "N 8.72 4.50 6.39", "N 4.31 0.09 6.39", "N 6.74 2.06 6.39", "N 2.34 6.46 6.39", "N 2.35 2.05 6.38", "N 6.75 6.46 6.38"]}, "run_times": ["r²SCAN+rVV10 relaxation of the starting surface in our DFT code, with other functionals' single points (64 atoms): 2,398 s on 16 vCPUs (Intel Xeon).", "r²SCAN+rVV10 relaxations of a gas in our DFT code, with other functionals' single points, 6 runs (1 to 2 atoms): 29 to 2,282 s each on 8 vCPUs (AMD EPYC, AMD EPYC 9755).", "relaxations with the treatment undone, on the learned potential PET-MAD-S (1.6): 21 s on 32 vCPUs (AMD EPYC 9755).", "r²SCAN+rVV10 relaxations of the surfaces that products leave behind, in our DFT code, with other functionals' single points, 3 runs (63 to 64 atoms): 1,077 to 1,378 s each on 32 vCPUs (AMD EPYC 9755, Intel Xeon 6975P-C).", "basin hopping on the learned potentials PET-MAD-XS and PET-MAD-S (1.6), 2 runs (66 atoms): 511 to 655 s each on 16 vCPUs (AMD EPYC, Intel Xeon).", "r²SCAN+rVV10 relaxations of a coverage's candidates in our DFT code, with other functionals' single points (66 atoms): 1,915 s on 32 vCPUs (AMD EPYC 9755).", "relaxations with a learned potential, and not DFT, 2 runs (66 atoms): 1 s each on one shared H100."]}